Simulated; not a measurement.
{"reaction": "[Ru(OH)₄(H₂O)₂] + NH₃ ⇌ [Ru(NH₃)(OH)₄(H₂O)] + H₂O", "what": "Exchange of hydroxide, oxide or water for NH₃, to give Ru(IV) with 1 × ammonia, at a net charge of 0", "ligand": {"name": "ammonia", "as_a_neutral_molecule": "NH₃", "SMILES_without_its_movable_protons,_and_with_its_donors_numbered": "[NH3:1]"}, "about": "An equilibrium in water at 25 °C and infinite dilution, of the sort that decides what wet etches, cleans and polishes dissolve and keep in solution. A complex here has one central atom, and is given in its lowest form found, with whatever number of bound waters that has. Ions and ligands are crossed to fill series, so many of these species would really precipitate, polymerise or react further, or form too slowly to be seen, and none of that is considered.", "series": ["Exchange of hydroxide, oxide or water for NH₃, to give M(IV) with 1 × ammonia, at a net charge of 0", "Exchange of hydroxide, oxide or water for L, with a charge of 0, to give Ru(IV) with 1 × L, at a net charge of 0", "Exchange of hydroxide, oxide or water for NH₃, to give Ru(IV) with n × ammonia, at a net charge of 0", "Exchange of hydroxide, oxide or water for NH₃, to give Ru(IV) with 1 × ammonia, at a net charge of q"], "method": {"solvent": "There are two models of the water, both inside a continuum. The fuller one gives each solute 12 explicit outer waters, beyond any that are bound to its centre. The other has no outer waters. The continuum has no hydrogen bonds, and hydrates small or highly charged ions too weakly, so without outer waters a reaction that neutralises charge is often too favourable by many powers of ten.", "structures": "The learned potential OrbMol-v2, with a cheap continuum and corrections from DFT, searched the number of bound waters, the donors, the protons' places, the shape and the conformation. The lowest forms were then relaxed in B3LYP-D4 by PySCF, in C-PCM water with SMD's radii, with def2-SVP on H to F, def2-TZVP on heavier atoms (less the main groups' f functions), and diffuse functions on N, chalcogens and halogens. They were ranked by their free energy in ωB97M-V, the main method, less 8 kJ/mol for each bound water, which is our estimate of its gain from outer waters. The lowest was given outer waters, as were any close second and any likely form with one or two more bound waters, which may last only among outer ones. The lowest of those was then taken, by that method and the potential's vibrations, or by DFT's own where those were in doubt. It's used in every method. The model with no outer waters uses the form from which that cluster was begun, which needn't be its own lowest. Except under its clusters, a species is described below as it is with no outer waters.", "outer_waters": "The learned potential searched about 250 arrangements of the outer waters on that form, and B3LYP-D4 relaxed the whole of the likeliest cluster in which the solute keeps its protons and ligands. Its vibrations are from one-sided differences of DFT's forces, less the potential's estimate of their anharmonic error. A solute X has the chemical potential of X(H₂O)₁₂, less that of (H₂O)₁₂ at a twelfth of the liquid's concentration. One minimum so stands for the liquid's many arrangements. Bound waters may come off as it relaxes, which leaves more than 12 outer ones, and those further ones are subtracted at water's own chemical potential. The solute's conformation isn't searched again among the waters, so it may keep an inner hydrogen bond that they would really open. A free ligand, or an ion with only water's ligands, usually has the mean of two or three independent searches. Any CCSD(T) value with outer waters is ωB97M-V's, plus what CCSD(T) changes in the reaction without them, in which each proton is for this counted as H₃O⁺ less H₂O. There is none if a species has another form among the waters.", "free_energies": "All methods share the terms for nuclear motion: a rigid rotor with B3LYP-D4's unscaled harmonic vibrations, from differences of its forces, with Grimme's free-rotor entropy for modes under about 100 cm⁻¹. Small imaginary wavenumbers, which waters' nearly free turns often give, count as real. The terms include the spin's multiplicity and the symmetry number, which for a complex and its clusters is that of its donors on the nearest ideal polyhedron, halved if it's chiral and its ligand isn't. A linear complex has the whole molecule's, if that is larger. Other forms, conformers and orbital degeneracy aren't counted. Solutes are at 1 mol/L, and water is the pure liquid.", "energies": "Final energies are single points by PySCF, in the def2-TZVPD basis with density fitting, in SMD's continuum of water at 25 °C, with SMD18's radii for Br and I and at least 2 Å for each metal. Elements past Kr have def2's scalar-relativistic core potentials, and there is no other relativity, no spin–orbit coupling and no counterpoise correction. The second continuum is C-PCM, with 1.2 times the van der Waals radii (1.32 Å for H, and at least 2.4 Å for metals) and no surface tensions. The values in a vacuum are on the same structures. There most ions with two or more negative charges don't bind their last electrons, which only the basis holds in. Open shells are unrestricted. Several fillings of the centre's open shell were tried where its levels lie close.", "water": "With outer waters, a water molecule's chemical potential is the step from (H₂O)₁₂ to (H₂O)₁₃, by the means of about 16 searches of each. Without them, it's that of one molecule in the continuum, at 55.34 mol/L.", "properties": "Charges, spins and Wiberg's bond orders are of ωB97M-V's orbitals in SMD, in intrinsic atomic orbitals that are built on the free atoms' Hartree–Fock orbitals. The frontier levels are that calculation's too, where the lowest empty one is often a diffuse state, and the dipole is about the centre of mass.", "tests": "Of 464 species that were searched again with twice the starts, 13 came out over 14 kJ/mol lower with outer waters, which is 2.5 powers of ten in a constant, and 13 as much higher. The largest fall was 25 kJ/mol. Of 925 searches of outer waters on ions that had several, 1 ended over 25 kJ/mol above their middle one, or the lower of two. Such a stray is left out, but wouldn't be noticed in a complex with a ligand, which nearly always has only one. In 189 reactions with no outer waters, ωB97M-V/def2-QZVPPD was 2.9 kJ/mol from the main method on average (4.2% of their free energies' mean size). In 189 reactions with no outer waters, ωB97M-V by Psi4 was 0.9 kJ/mol from the main method on average (1.3% of their free energies' mean size).", "runs": "The runs below include those on rival forms, whose warnings needn't apply to the forms that are used."}, "results": [{"model": "with 12 outer waters", "equation": "[Ru(OH)₄(H₂O)₂] + NH₃ ⇌ [Ru(NH₃)(OH)₄(H₂O)] + H₂O", "known_error": "We found too few measured constants of this sort to check it. As a rough guide, this is the check of our binding constants. Against 553 binding constants that were measured, or follow from measured constants, ωB97M-V's values with 12 outer waters were 2.5 powers of ten off on average (50% of their mean size), with a mean error of +1.8.", "scatter": "Independent searches of one solute's outer waters scatter by about 6 kJ/mol, which here is a standard deviation of about 1.4 in the value.", "log₁₀ K of exchange": {"ωB97M-V": 6.7, "PBE0-D3(BJ)": 6.5, "r²SCAN-D4": 5.9}, "agreement": "The 3 methods agree in sign, and span 0.8, or 12% of ωB97M-V's value. They share the structures and the model of the water, whose errors aren't in that spread."}, {"model": "with no outer waters", "equation": "[Ru(OH)₄(H₂O)₂] + NH₃ ⇌ [Ru(NH₃)(OH)₄(H₂O)] + H₂O", "known_error": "We found too few measured constants of this sort to check it. As a rough guide, this is the check of our binding constants. Against 553 binding constants that were measured, or follow from measured constants, ωB97M-V's values with no outer waters were 9.3 powers of ten off on average (185% of their mean size), with a mean error of +9.3.", "log₁₀ K of exchange": {"ωB97M-V": 8.1, "PBE0-D3(BJ)": 8.8, "r²SCAN-D4": 8.1, "LC-ωPBE-D3(BJ)": 9.1}, "agreement": "The 4 methods agree in sign, and span 1.0, or 12% of ωB97M-V's value. They share the structures and the model of the water, whose errors aren't in that spread.", "in_another_continuum": {"ωB97M-V in C-PCM": 7.4}}], "free_energy's_parts_kJ_per_mol": {"ωB97M-V energy in a vacuum": -43.3, "ωB97M-V SMD solvation": -15.6, "B3LYP-D4 nuclear motion, with spin and symmetry": 12.8, "total with no outer waters": -46.1, "ωB97M-V change to the model with outer waters": 8.0, "total with 12 outer waters": -38.1}, "species": [{"species": "[Ru(OH)₄(H₂O)₂]", "spin": "triplet", "spins_tried": ["triplet", "singlet"], "ωB97M-V_⟨S²⟩": 2.009, "coordination_number": 6, "shape": "octahedral", "opposite_each_other": ["H₂O and OH", "H₂O and OH", "OH and OH"], "bonds_to_the_centre": [{"donor": "OH", "B3LYP-D4_lengths_Å": [1.929, 1.934, 1.95, 1.952], "ωB97M-V_bond_orders": [0.72, 0.7, 0.64, 0.62]}, {"donor": "H₂O", "B3LYP-D4_lengths_Å": [2.162, 2.179], "ωB97M-V_bond_orders": [0.24, 0.23]}], "ωB97M-V_charges_e": {"Ru": 1.66, "OH, on average": -0.5, "H₂O, on average": 0.17}, "ωB97M-V_spin_on_the_centre": 1.62, "most_positive_proton": {"on": "O", "ωB97M-V_charge_e": 0.441, "B3LYP-D4_bond_length_Å": 0.972}, "ωB97M-V_levels_eV": {"highest filled": -9.593, "lowest empty": -0.676}, "ωB97M-V_dipole_D": 7.55, "ωB97M-V_SMD_solvation_energy_kJ_per_mol": -168.4, "B3LYP-D4_zero_point_energy_kJ_per_mol": 272.6, "symmetry_number": 2, "searched": {"relaxations by the learned potential": 660, "constitutions ranked by DFT": 35, "forms that DFT began to relax": 18}, "other_forms": [{"form": "[Ru(OH)₄(H₂O)]", "spin": "singlet", "shape": "trigonal bipyramidal", "donors": {"OH": 4, "H₂O": 1}, "free_energy_above_it_with_no_outer_waters_kJ_per_mol": {"ωB97M-V": -3.7, "PBE0-D3(BJ)": -0.7, "r²SCAN-D4": 13.5, "LC-ωPBE-D3(BJ)": 5.0}}, {"form": "[Ru(OH)₄(H₂O)₂]", "spin": "singlet", "shape": "octahedral", "donors": {"OH": 4, "H₂O": 2}, "free_energy_above_it_with_no_outer_waters_kJ_per_mol": {"ωB97M-V": 23.1, "PBE0-D3(BJ)": 33.4, "r²SCAN-D4": 35.5, "LC-ωPBE-D3(BJ)": 38.4}}], "forms_compared_with_outer_waters": {"about": "Each is from its own search, and as DFT left it. Their free energies are by ωB97M-V and the learned potential's vibrations, and are unsure by about 10 kJ/mol. ", "forms": [{"form": "[Ru(OH)₄(H₂O)₂]", "spin": "triplet", "shape": "octahedral", "donors": {"OH": 4, "H₂O": 2}, "free_energy_kJ_per_mol": 0}, {"form": "[Ru(OH)₄(H₂O)]", "spin": "singlet", "shape": "trigonal bipyramidal", "donors": {"OH": 4, "H₂O": 1}, "free_energy_kJ_per_mol": 35}]}, "its_clusters_with_outer_waters": [{"hydrogen_bonds_given_to_the_outer_waters": 7, "hydrogen_bonds_taken_from_them": 6, "ωB97M-V_charge_on_them_e": -0.02, "B3LYP-D4_bonds_to_the_centre_Å": {"OH": [1.943, 1.949, 1.969, 1.976], "H₂O": [2.1, 2.101]}, "ωB97M-V_chemical_potential_less_that_with_no_outer_waters_kJ_per_mol": -36.6}, {"hydrogen_bonds_given_to_the_outer_waters": 7, "hydrogen_bonds_taken_from_them": 7, "ωB97M-V_charge_on_them_e": -0.07, "B3LYP-D4_bonds_to_the_centre_Å": {"OH": [1.931, 1.963, 1.969, 1.979], "H₂O": [2.084, 2.101]}, "ωB97M-V_chemical_potential_less_that_with_no_outer_waters_kJ_per_mol": -42.4}]}, {"species": "NH₃", "spin": "singlet", "most_positive_proton": {"on": "N", "ωB97M-V_charge_e": 0.304, "B3LYP-D4_bond_length_Å": 1.023}, "ωB97M-V_most_negative_donor's_charge_e": -0.91, "ωB97M-V_levels_eV": {"highest filled": -10.225, "lowest empty": 1.528}, "ωB97M-V_dipole_D": 2.06, "ωB97M-V_SMD_solvation_energy_kJ_per_mol": -13.8, "B3LYP-D4_zero_point_energy_kJ_per_mol": 88.7, "symmetry_number": 3, "searched": {"relaxations by the learned potential": 88, "constitutions ranked by DFT": 1, "forms that DFT began to relax": 1}, "its_clusters_with_outer_waters": [{"hydrogen_bonds_given_to_the_outer_waters": 0, "hydrogen_bonds_taken_from_them": 1, "ωB97M-V_charge_on_them_e": -0.11, "ωB97M-V_chemical_potential_less_that_with_no_outer_waters_kJ_per_mol": 13.4}, {"hydrogen_bonds_given_to_the_outer_waters": 0, "hydrogen_bonds_taken_from_them": 1, "ωB97M-V_charge_on_them_e": -0.12, "ωB97M-V_chemical_potential_less_that_with_no_outer_waters_kJ_per_mol": 7.4}, {"hydrogen_bonds_given_to_the_outer_waters": 1, "hydrogen_bonds_taken_from_them": 1, "ωB97M-V_charge_on_them_e": -0.1, "ωB97M-V_chemical_potential_less_that_with_no_outer_waters_kJ_per_mol": 12.0}]}, {"species": "[Ru(NH₃)(OH)₄(H₂O)]", "spin": "triplet", "spins_tried": ["triplet", "singlet"], "ωB97M-V_⟨S²⟩": 2.009, "coordination_number": 6, "shape": "octahedral", "opposite_each_other": ["H₂O and OH", "NH₃ and OH", "OH and OH"], "bonds_to_the_centre": [{"donor": "NH₃", "B3LYP-D4_lengths_Å": [2.139], "ωB97M-V_bond_orders": [0.36]}, {"donor": "OH", "B3LYP-D4_lengths_Å": [1.935, 1.952, 1.958, 1.971], "ωB97M-V_bond_orders": [0.7, 0.64, 0.61, 0.6]}, {"donor": "H₂O", "B3LYP-D4_lengths_Å": [2.17], "ωB97M-V_bond_orders": [0.24]}], "ωB97M-V_charges_e": {"Ru": 1.64, "NH₃": 0.26, "OH, on average": -0.52, "H₂O": 0.17}, "ωB97M-V_spin_on_the_centre": 1.64, "most_positive_proton": {"on": "O", "ωB97M-V_charge_e": 0.44, "B3LYP-D4_bond_length_Å": 0.973}, "ωB97M-V_levels_eV": {"highest filled": -9.57, "lowest empty": -0.632}, "ωB97M-V_dipole_D": 8.67, "ωB97M-V_SMD_solvation_energy_kJ_per_mol": -167.1, "B3LYP-D4_zero_point_energy_kJ_per_mol": 309.1, "symmetry_number": 1, "searched": {"relaxations by the learned potential": 264, "constitutions ranked by DFT": 11, "forms that DFT began to relax": 14}, "other_forms": [{"form": "[Ru(NH₃)(OH)₄]", "spin": "singlet", "shape": "trigonal bipyramidal", "donors": {"NH₃": 1, "OH": 4}, "free_energy_above_it_with_no_outer_waters_kJ_per_mol": {"ωB97M-V": -6.9, "PBE0-D3(BJ)": -4.9, "r²SCAN-D4": 8.8, "LC-ωPBE-D3(BJ)": 1.5}}, {"form": "[Ru(NH₃)(OH)₄(H₂O)]", "spin": "singlet", "shape": "octahedral", "donors": {"NH₃": 1, "OH": 4, "H₂O": 1}, "free_energy_above_it_with_no_outer_waters_kJ_per_mol": {"ωB97M-V": 19.2, "PBE0-D3(BJ)": 29.2, "r²SCAN-D4": 30.6, "LC-ωPBE-D3(BJ)": 34.7}}], "B3LYP-D4_harmonic_wavenumbers_cm⁻¹": "84 112 169 175 187 197 206 214 218 242 244 275 290 336 341 386 426 511 515 534 554 602 703 711 739 775 783 960 1026 1259 1580 1584 1622 3442 3552 3555 3729 3737 3770 3771 3774 3801", "B3LYP-D4_atoms_Å": "Ru 0.000 0.000 0.000; N 0.009 -0.686 2.026; H -0.928 -0.748 2.435; H 0.429 -1.618 2.093; H 0.560 -0.065 2.625; O -1.087 1.516 0.573; O 0.851 -1.717 -0.402; O 1.644 0.949 0.376; O 0.175 0.582 -1.875; O -1.926 -0.933 -0.357; H -0.557 0.252 -2.418; H 1.939 1.376 -0.445; H 1.113 -1.759 -1.335; H -0.533 2.272 0.825; H -2.066 -1.771 0.116; H -2.099 -1.133 -1.293", "forms_compared_with_outer_waters": {"about": "Each is from its own search, and as DFT left it. Their free energies are by ωB97M-V and the learned potential's vibrations, and are unsure by about 10 kJ/mol. ", "forms": [{"form": "[Ru(NH₃)(OH)₄(H₂O)]", "spin": "triplet", "shape": "octahedral", "donors": {"NH₃": 1, "OH": 4, "H₂O": 1}, "free_energy_kJ_per_mol": 0}, {"form": "[Ru(NH₃)(OH)₄]", "spin": "singlet", "shape": "trigonal bipyramidal", "donors": {"NH₃": 1, "OH": 4}, "free_energy_kJ_per_mol": 37}]}, "its_clusters_with_outer_waters": [{"hydrogen_bonds_given_to_the_outer_waters": 7, "hydrogen_bonds_taken_from_them": 6, "ωB97M-V_charge_on_them_e": -0.13, "B3LYP-D4_bonds_to_the_centre_Å": {"NH₃": [2.119], "OH": [1.952, 1.956, 1.958, 2.012], "H₂O": [2.081]}, "ωB97M-V_chemical_potential_less_that_with_no_outer_waters_kJ_per_mol": -29.6}], "the_first_cluster's_B3LYP-D4_atoms_Å": "Ru 0.000 0.000 0.000; N -0.097 -0.053 2.116; H -1.057 -0.090 2.486; H 0.392 -0.881 2.465; H 0.368 0.763 2.527; O -0.887 1.742 0.050; O 0.704 -1.825 0.085; O 1.774 0.797 0.166; O 0.215 -0.004 -2.000; O -1.930 -0.769 -0.126; H -0.505 -0.513 -2.407; H 1.989 1.350 -0.611; H 1.420 -1.969 -0.564; H -0.294 2.521 0.191; H -2.236 -1.504 0.486; H -2.354 -0.824 -1.023; O -3.207 1.980 1.456; H -2.342 1.904 0.978; H -3.873 1.968 0.734; O -2.973 -0.153 3.093; H -3.162 0.635 2.516; H -3.243 0.096 3.989; O 0.169 2.238 -3.401; H 0.375 2.028 -4.325; H 0.196 1.361 -2.912; O 0.758 3.957 0.407; H 1.328 3.734 -0.364; H 1.241 3.575 1.172; O -0.103 -3.462 2.027; H 0.012 -4.391 1.779; H 0.269 -2.934 1.268; O 2.006 2.337 2.315; H 2.036 1.725 1.526; H 2.926 2.448 2.598; O 2.426 -1.540 -2.277; H 2.258 -2.205 -2.961; H 1.635 -0.940 -2.302; O -2.661 -2.509 1.691; H -2.804 -1.784 2.340; H -1.782 -2.904 1.910; O -4.856 2.051 -0.841; H -5.231 1.184 -1.058; H -4.084 2.143 -1.440; O -2.863 -0.498 -2.606; H -2.777 0.487 -2.531; H -3.801 -0.666 -2.783; O 2.211 2.954 -1.739; H 1.552 2.802 -2.460; H 2.988 3.348 -2.161; O -2.381 2.164 -2.143; H -1.702 2.374 -2.814; H -1.843 2.025 -1.316"}], "run_times": ["a search by a learned potential (OrbMol-v2, with a cheap continuum), with single points by B3LYP-D4 in C-PCM water in PySCF, 4 runs (3 to 18 atoms): 18 to 158 s each on 8 vCPUs (AMD EPYC, Intel Xeon).", "relaxation of the likeliest forms by B3LYP-D4 in C-PCM water, in PySCF, 5 runs (15 to 16 atoms): 127 to 1,352 s each on 8 vCPUs (AMD EPYC, Intel Xeon).", "a search by a learned potential (OrbMol-v2, with a cheap continuum), with single points and forces by B3LYP-D4 in C-PCM water in PySCF, 5 runs (15 to 16 atoms): 123 to 240 s each on 8 vCPUs (AMD EPYC, Intel Xeon).", "relaxation of the likeliest forms by B3LYP-D4 in C-PCM water, in PySCF, 3 runs (3 to 12 atoms): 17 to 244 s each on 4 vCPUs (AMD EPYC, Intel Xeon).", "vibrations by B3LYP-D4 in C-PCM water, in PySCF, 4 runs (3 to 13 atoms): 5 to 330 s each on 4 vCPUs (AMD EPYC).", "def2-TZVPD single points in PySCF, in four functionals in SMD water, and in ωB97M-V also in C-PCM and a vacuum, 17 runs (3 to 16 atoms): 11 to 505 s each on 4 vCPUs (AMD EPYC, Intel Xeon).", "vibrations by B3LYP-D4 in C-PCM water, in PySCF, 4 runs (15 to 16 atoms): 199 to 352 s each on 16 vCPUs (AMD EPYC, Intel Xeon).", "a search of outer waters by a learned potential (OrbMol-v2, with a cheap continuum), 9 runs (40 to 52 atoms): 419 to 1,025 s each on 32 vCPUs (AMD EPYC, Intel Xeon).", "relaxation with outer waters by B3LYP-D4 in C-PCM water, in PySCF, 9 runs (40 to 52 atoms): 252 to 1,712 s each on 16 vCPUs (AMD EPYC, Intel Xeon).", "def2-TZVPD single points in PySCF, in three functionals in SMD water, 6 runs (48 to 52 atoms): 1,107 to 1,469 s each on 16 vCPUs (AMD EPYC, Intel Xeon).", "vibrations with outer waters by B3LYP-D4 in C-PCM water, in PySCF, 12 runs (40 to 52 atoms): 763 to 1,876 s each on 32 vCPUs (AMD EPYC, Intel Xeon).", "def2-TZVPD single points in PySCF, in three functionals in SMD water, 3 runs (40 atoms): 663 to 699 s each on 8 vCPUs (AMD EPYC)."]}